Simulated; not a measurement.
{"formula": "Be4Si2O7(OH)2", "space_group": "Cmc2_1", "property": "the elastic constants, and the bulk, shear and Young's moduli", "method": {"name": "small strains, starting from the crystal as relaxed in rev-vdW-DF2", "program": "VASP 6.6.1", "run_in": "rev-vdW-DF2", "as_run": ["VASP strained the relaxed crystal, in rev-vdW-DF2."], "in_general": "The cell is strained slightly along each independent direction, its atoms are relaxed, and the elastic constants are read from the stresses, in the ground state's own method and magnetic order. The moduli are Hill's means for a dense polycrystal at 0 K. They say how a perfect crystal gives at first, and nothing of when it yields or breaks. Our DFT code, VASP or ABINIT gives the forces and stresses, and our own scripts fit the constants to them. Outside our DFT code they also relax the atoms, and they correct VASP's stress for its cutoff."}, "notes": ["VASP strained the relaxed crystal, in rev-vdW-DF2."], "structure": {"cell": {"a": 8.731, "b": 15.207, "c": 4.584}, "sites": [["Be", "8b", 0.1711, 0.0538, 0], ["Be", "8b", 0.1726, 0.2789, 0.4952], ["H", "4a", 0, 0.1364, 0.7866], ["H", "4a", 0, 0.1971, 0.2748], ["Si", "8b", 0.1742, 0.3866, 0.9966], ["O", "4a", 0, 0.0928, 0.944], ["O", "4a", 0, 0.2404, 0.4336], ["O", "4a", 0, 0.4193, 0.9297], ["O", "8b", 0.2039, 0.29, 0.8459], ["O", "8b", 0.2054, 0.043, 0.3508], ["O", "8b", 0.207, 0.376, 0.347]], "relaxed_in": "rev-vdW-DF2", "starting_structure": "a measured one from the Crystallography Open Database"}, "values": {"bulk_modulus_in_GPa": 71, "shear_modulus_in_GPa": 75, "Young's_modulus_in_GPa": 166}, "notes_on_the_results": {"notes": ["Elastic constants in GPa (atoms relaxed under strains of about 1%, x along a and y in the plane of a and b): C₁₁ = 206, C₁₂ = 7.3, C₁₃ = 22.3, C₂₂ = 140, C₂₃ = 11.2, C₃₃ = 225, C₄₄ = 91.0, C₅₅ = 56.1, C₆₆ = 60.8.", "A polycrystal, by Hill's mean: bulk modulus 70.7 GPa, shear modulus 74.8 GPa, Young's modulus 166 GPa, Poisson's ratio 0.11."]}, "run_times": {"this_calculation": ["The learned potential PET-OMat, finite-difference Hessian to precondition DFT's relaxation, 7 runs (34 atoms): 17 to 24 s each on 4 vCPUs (AMD EPYC), summing to 2.5 min.", "VASP, rev-vdW-DF2 relaxation in a fixed cell for the elastic constants, 7 runs (34 atoms, 64 k-points): from 4.8 min (2 steps) to 7.1 min (4 steps) on 32 vCPUs, summing to 42 min.", "Together these used 23 vCPU-hours."]}}